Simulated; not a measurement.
{"material": "amorphous Zr₀.₇Ti₀.₃O₁.₇₁N₀.₁₉ on 4H-SiC", "family": "amorphous insulators on GaN and silicon carbide", "design": {"channel": "4H-SiC", "host": "Zr", "guest": "Ti", "share": 0.3, "nitrogen": 0.1}, "what": "one cell of amorphous Zr₀.₇Ti₀.₃O₁.₇₁N₀.₁₉", "formula": "Ti10Zr24N6O59", "method": "Quenched from the melt with the learned potential PET-MAD, which also gave the vibrations, and relaxed with its cell in r²SCAN (our DFT code). The gap with vibrations is from one snapshot, so its difference from the gap at rest is noisy. A gap is at Γ. It passes over one filled level for every 20 anions, and up to as many empty ones that are spread over fewer than ten atoms. The optical permittivity is from r²SCAN in VASP.", "check_against_measurements": {"summary": "Barriers for holes were compared with 18 photoemission values from three groups, mostly of simple oxides on GaN. A change of insulator within one group's values was 0.63 eV off, against 1.03 eV for predicting no change, but among the metal oxides alone it was hardly better than predicting no change. Barriers for electrons failed the same check (1.6 eV off, no better than no change), and oxynitrides, the interface's own dipole and the other properties are unchecked.", "properties": {"barrier for holes": {"bar": "missed, with an error in a change of 0.63 eV, where 0.5 was allowed and predicting no change gives 1.03", "least_change_taken_as_resolved": "0.65 eV"}}, "failed": {"barrier for electrons": "an error in a change of 1.63 eV, against a bar of 0.50 and 1.60 for predicting no change"}}, "known_limit": "Against 12 measured cases on GaN and SiC, ten of this method's conduction edges were within about 0.8 eV, as often high as low. MgO's was about 3 eV too low, and that of an oxide of Al and Ti 1.5 eV too high. So a change in the barrier for electrons between insulators was no better than predicting none.", "caveats": ["By our own rule, a cell is partly crystallised if its cations' strongest Bragg peak is over half a perfect crystal's. Glassy ones have 0.15 to 0.4 of it, and some lie between.", "The hybrid's gaps of these glasses can miss those of real films by about 2 eV either way. Silica's is 9.9 eV against a measured 8.9 (Afanas'ev and Stesmans, 2000), and MgO's barriers on GaN are 2.3 eV for holes and 0.1 for electrons, against a measured 1.2 and 2.8 (Supardan and colleagues, 2019)."], "quench_ps": 13.8, "partly_crystallised": false, "density_g_cm3": 4.893, "optical_permittivity_zz": 4.965, "gap_ev": {"r2scan": 3.383, "hse06": 4.46, "dielectric_dependent_pbe0": 4.782, "dielectric_dependent_pbe0_with_vibrations": 4.55}, "cations": {"Ti": {"anions_around": 5.6, "median_bond_angstrom": 1.953}, "Zr": {"anions_around": 6.375, "median_bond_angstrom": 2.133}}, "largest_force_left_ev_angstrom": 0.126, "structure_from_learned_potential": {"lattice_angstrom": [[10.844, 0.0, 0.0], [0.0, 10.844, 0.0], [0.0, 0.0, 10.844]], "sites_fractional": [["O", 0.6155, 0.0057, 0.0515], ["Ti", 0.3698, 0.693, 0.0723], ["Zr", 0.4795, 0.0865, 0.3566], ["O", 0.0853, 0.3263, 0.2847], ["O", 0.6329, 0.5169, 0.6002], ["O", 0.2608, 0.4924, 0.344], ["O", 0.3141, 0.8093, 0.1962], ["Ti", 0.2372, 0.2308, 0.3082], ["O", 0.0419, 0.5189, 0.4183], ["O", 0.5816, 0.7542, 0.714], ["Zr", 0.9296, 0.8637, 0.2845], ["O", 0.8802, 0.0376, 0.6063], ["O", 0.8063, 0.9693, 0.3696], ["O", 0.7299, 0.7322, 0.9947], ["N", 0.1505, 0.3882, 0.6158], ["Zr", 0.021, 0.4672, 0.7404], ["O", 0.4737, 0.3003, 0.641], ["O", 0.8003, 0.5992, 0.4066], ["Zr", 0.7406, 0.409, 0.7018], ["O", 0.981, 0.6823, 0.2333], ["O", 0.5146, 0.1473, 0.8971], ["Zr", 0.7621, 0.1098, 0.4662], ["O", 0.7221, 0.7463, 0.233], ["O", 0.8465, 0.9112, 0.1067], ["Zr", 0.5579, 0.1627, 0.7117], ["O", 0.3643, 0.8019, 0.6674], ["O", 0.0478, 0.7948, 0.8221], ["N", 0.9402, 0.3013, 0.8095], ["Zr", 0.5664, 0.4456, 0.9802], ["O", 0.0945, 0.8372, 0.0444], ["Ti", 0.2567, 0.8599, 0.547], ["Zr", 0.2121, 0.5575, 0.5171], ["O", 0.0759, 0.9632, 0.272], ["O", 0.4686, 0.635, 0.318], ["O", 0.5822, 0.0543, 0.5342], ["O", 0.1504, 0.5357, 0.8585], ["O", 0.6997, 0.4918, 0.0981], ["Zr", 0.7422, 0.7057, 0.8006], ["O", 0.5267, 0.9748, 0.7487], ["O", 0.8254, 0.1015, 0.9085], ["O", 0.3076, 0.0833, 0.2483], ["Zr", 0.9843, 0.2513, 0.9953], ["Ti", 0.425, 0.8041, 0.3422], ["O", 0.0706, 0.6292, 0.624], ["O", 0.734, 0.2151, 0.6538], ["Zr", 0.0234, 0.3268, 0.462], ["Ti", 0.2043, 0.1034, 0.8518], ["O", 0.5666, 0.7782, 0.4748], ["Zr", 0.4354, 0.6376, 0.7645], ["Zr", 0.2017, 0.9631, 0.1382], ["O", 0.8263, 0.2462, 0.1007], ["Zr", 0.8296, 0.6217, 0.1294], ["O", 0.5236, 0.9216, 0.2687], ["O", 0.0684, 0.0904, 0.0422], ["Zr", 0.2543, 0.4336, 0.0003], ["Zr", 0.7408, 0.3425, 0.2435], ["O", 0.2942, 0.3366, 0.1571], ["N", 0.3869, 0.9398, 0.4678], ["O", 0.3264, 0.7031, 0.9073], ["O", 0.6589, 0.3195, 0.8601], ["Zr", 0.9577, 0.9359, 0.9474], ["Ti", 0.8963, 0.1418, 0.7564], ["O", 0.8306, 0.8749, 0.8151], ["Zr", 0.6728, 0.1745, 0.0034], ["N", 0.4268, 0.5297, 0.0869], ["Ti", 0.5121, 0.8844, 0.5969], ["O", 0.8396, 0.7187, 0.6361], ["Zr", 0.3071, 0.3341, 0.7155], ["Ti", 0.6724, 0.8453, 0.1091], ["O", 0.3911, 0.4344, 0.86], ["Ti", 0.9285, 0.6382, 0.5068], ["Zr", 0.0785, 0.5109, 0.2265], ["Zr", 0.4699, 0.963, 0.9279], ["N", 0.2947, 0.0024, 0.9617], ["O", 0.5061, 0.801, 0.0353], ["O", 0.8348, 0.538, 0.7977], ["O", 0.6021, 0.4378, 0.3362], ["Zr", 0.9627, 0.8726, 0.6583], ["O", 0.9723, 0.7943, 0.4645], ["O", 0.3097, 0.1424, 0.7257], ["Zr", 0.6258, 0.6, 0.4378], ["O", 0.3963, 0.2672, 0.3659], ["N", 0.0378, 0.0518, 0.8032], ["O", 0.1258, 0.9345, 0.6032], ["O", 0.8958, 0.4332, 0.5893], ["Ti", 0.1024, 0.688, 0.943], ["O", 0.9586, 0.63, 0.9925], ["O", 0.261, 0.7292, 0.4421], ["O", 0.1576, 0.1942, 0.4494], ["O", 0.3581, 0.5343, 0.6333], ["O", 0.6423, 0.1719, 0.3238], ["O", 0.5945, 0.5743, 0.8497], ["O", 0.0693, 0.3991, 0.0591], ["Zr", 0.4224, 0.4428, 0.2636], ["O", 0.1983, 0.2759, 0.8876], ["O", 0.8903, 0.4614, 0.2204], ["O", 0.5821, 0.2957, 0.1137], ["O", 0.8519, 0.2631, 0.3988], ["O", 0.1976, 0.6023, 0.0916]]}, "structure_after_r2scan": {"lattice_angstrom": [[10.519, -0.27, -0.095], [-0.27, 10.854, 0.456], [-0.095, 0.456, 11.014]], "sites_fractional": [["O", 0.6073, 0.0116, 0.0509], ["Ti", 0.3747, 0.6874, 0.0743], ["Zr", 0.464, 0.0754, 0.3458], ["O", 0.0688, 0.2963, 0.2881], ["O", 0.6483, 0.5226, 0.5655], ["O", 0.2605, 0.4756, 0.3411], ["O", 0.3146, 0.8082, 0.186], ["Ti", 0.225, 0.2165, 0.3061], ["O", 0.0398, 0.4759, 0.4243], ["O", 0.5901, 0.7628, 0.6995], ["Zr", 0.9163, 0.842, 0.3138], ["O", 0.9279, 0.1094, 0.5852], ["O", 0.8135, 0.9623, 0.4004], ["O", 0.7892, 0.7711, 0.9718], ["N", 0.1535, 0.3721, 0.6284], ["Zr", 0.0221, 0.4571, 0.736], ["O", 0.5085, 0.3225, 0.6674], ["O", 0.8363, 0.6635, 0.4294], ["Zr", 0.7072, 0.3904, 0.6821], ["O", 0.9863, 0.6797, 0.2279], ["O", 0.5391, 0.124, 0.8648], ["Zr", 0.7554, 0.1056, 0.4731], ["O", 0.7193, 0.7306, 0.2424], ["O", 0.833, 0.9224, 0.1411], ["Zr", 0.5167, 0.1349, 0.6859], ["O", 0.3482, 0.7661, 0.6414], ["O", 0.9951, 0.7734, 0.8053], ["N", 0.9667, 0.3025, 0.8492], ["Zr", 0.5747, 0.4583, 0.9778], ["O", 0.0721, 0.8353, 0.02], ["Ti", 0.2201, 0.8414, 0.5355], ["Zr", 0.212, 0.5334, 0.5094], ["O", 0.0717, 0.9345, 0.2672], ["O", 0.4633, 0.6315, 0.2995], ["O", 0.565, 0.0401, 0.5262], ["O", 0.1516, 0.5448, 0.8535], ["O", 0.6946, 0.5095, 0.103], ["Zr", 0.7681, 0.7307, 0.7905], ["O", 0.4721, 0.9503, 0.7352], ["O", 0.8321, 0.1149, 0.9288], ["O", 0.2936, 0.0778, 0.2391], ["Zr", 0.9814, 0.2426, 0.0294], ["Ti", 0.3965, 0.7811, 0.3423], ["O", 0.0865, 0.6179, 0.6113], ["O", 0.7107, 0.1894, 0.6654], ["Zr", 0.0218, 0.2873, 0.4818], ["Ti", 0.2047, 0.1097, 0.8606], ["O", 0.543, 0.7612, 0.4661], ["Zr", 0.4428, 0.6401, 0.7603], ["Zr", 0.1895, 0.9491, 0.1293], ["O", 0.8153, 0.2426, 0.1149], ["Zr", 0.833, 0.6387, 0.1209], ["O", 0.5322, 0.9197, 0.2712], ["O", 0.0784, 0.0877, 0.0402], ["Zr", 0.2526, 0.4385, 0.0031], ["Zr", 0.732, 0.3369, 0.2451], ["O", 0.2908, 0.3327, 0.1622], ["N", 0.3597, 0.9245, 0.4527], ["O", 0.373, 0.7322, 0.9038], ["O", 0.6762, 0.3451, 0.8696], ["Zr", 0.9126, 0.9362, 0.9562], ["Ti", 0.9009, 0.1734, 0.764], ["O", 0.8157, 0.9302, 0.79], ["Zr", 0.6669, 0.1854, 0.9937], ["N", 0.4263, 0.5271, 0.0832], ["Ti", 0.4916, 0.8679, 0.5853], ["O", 0.8334, 0.8004, 0.6212], ["Zr", 0.3247, 0.3488, 0.7275], ["Ti", 0.6472, 0.8767, 0.1588], ["O", 0.4034, 0.4606, 0.8621], ["Ti", 0.9255, 0.6792, 0.566], ["Zr", 0.0704, 0.4959, 0.2376], ["Zr", 0.4684, 0.9391, 0.9227], ["N", 0.3005, 0.9986, 0.9601], ["O", 0.5316, 0.794, 0.0603], ["O", 0.8553, 0.5693, 0.712], ["O", 0.609, 0.4434, 0.3327], ["Zr", 0.9828, 0.9343, 0.6642], ["O", 0.0283, 0.8247, 0.4958], ["O", 0.317, 0.1579, 0.7272], ["Zr", 0.6404, 0.6178, 0.4055], ["O", 0.399, 0.2519, 0.3623], ["N", 0.0339, 0.0574, 0.8065], ["O", 0.1719, 0.9325, 0.6522], ["O", 0.8908, 0.3503, 0.628], ["Ti", 0.0795, 0.6829, 0.9323], ["O", 0.9468, 0.5923, 0.9832], ["O", 0.2528, 0.7098, 0.4221], ["O", 0.1703, 0.1771, 0.4593], ["O", 0.365, 0.5264, 0.6315], ["O", 0.6393, 0.1629, 0.3224], ["O", 0.6236, 0.5917, 0.846], ["O", 0.0733, 0.3984, 0.0722], ["Zr", 0.4225, 0.4353, 0.2628], ["O", 0.2315, 0.28, 0.8966], ["O", 0.882, 0.4649, 0.2248], ["O", 0.5737, 0.2954, 0.1017], ["O", 0.8387, 0.2671, 0.3997], ["O", 0.1995, 0.6123, 0.0754]]}, "run_times": ["r²SCAN and HSE06 on the channel's crystal in our DFT code (8 atoms): 8 s on 16 vCPUs (Intel Xeon).", "melt, quench and vibrations of the glass with PET-MAD, 6 runs (99 atoms): 1,753 to 3,005 s each on 4 vCPUs (AMD EPYC).", "r²SCAN relaxation of the glass in our DFT code, 6 runs (99 atoms): 328 to 1,678 s each on 16 vCPUs (Intel Xeon).", "levels of the glass in our DFT code, once with HSE06 and twice with dielectric-dependent PBE0, 6 runs (99 atoms): 212 to 726 s each on 16 vCPUs (AMD EPYC, Intel Xeon).", "melt and quench of the insulator on the channel with PET-MAD, 10 runs (275 atoms): 1,166 to 2,054 s each on 16 vCPUs (AMD EPYC, Intel Xeon).", "r²SCAN relaxation of the stack in our DFT code, 10 runs (371 atoms): 227 to 469 s each on 16 vCPUs (AMD EPYC, Intel Xeon)."]}